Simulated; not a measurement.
{"material": "amorphous SiO₂/largely crystalline HfO₂ with an oxide layer of 75% Tb and 25% P", "family": "dipole layers between amorphous silica and largely crystalline hafnia", "design": {"dopant": "Tb", "codopant": "P", "share": 25}, "added_cations_1e14_per_cm2": {"P": 1.81, "Tb": 5.44}, "method": "Learned potentials made this structure. NEP89 quenched the two films, and PET-MAD relaxed them, and then, with every mass set to 25 u, melted the middle of the stack at 5000 K, held it at 3200 K for 4.5 ps, cooled it to 1400 K in 9 ps and then to 100 K, and relaxed it. r²SCAN in our DFT code at 500 eV (PAW, Γ point, dipole correction) then relaxed it for up to 12 steps, towards 0.12 eV/Å. Atoms tagged 0 stayed where the potentials put them, and those tagged 2 moved as one body. The undoped stacks' and crystalline oxides' values were calculated beforehand in our DFT code, with the same PAW files. A threshold shift is the vacuum step of a blank, which is the same stack with a layer of HfO₂, less this stack's. The learned potential is poor for open 4f shells, so it melted Y in place of Tb, and only the DFT relaxation tells the two apart. There Tb is trivalent, with its 4f electrons held in the core, so their levels are left out of the gap. In trials with P alone, no chain of bonds joined the silica to the hafnia in 3 of 16 cells. The shift of such a cell is that of two separate faces with the oxide between them, and not of a bonded gate stack.", "check_against_measurements": "This method missed its check: for six elements, differences between mean shifts were 0.32 V off, where 0.25 was allowed and predicting no change gives 0.44. That supports a large change's direction, and not its size. The other quantities are unchecked. No measured shift was compared for P. No measured shift was compared for Tb.", "limits": "There is no silicon channel, gate metal or fixed charge, and the layer was put at the interface by hand. The potentials have no explicit long-range electrostatics. PET-MAD's energies favour large dipoles more than r²SCAN's do, so it probably exaggerates differences between layers. The slab's free faces can set its gap. The melt's height is fixed by an assumed volume for each oxide, which the added thickness mostly repeats.", "note": "This is one small glass. Its step scatters from glass to glass by 0.6 to 1.2 V, depending on the layer, so only the mean of many is a prediction. A state's shares are as our DFT code divides it among the atoms, and another division would give other shares.", "caution": "Some of these results are doubtful; see the notes after them.", "zero_of_the_shifts": "The blank only adds HfO₂ to HfO₂, which should shift nothing, yet its vacuum step lies 0.26 ± 0.05 V from that of the stack with no layer, for an unknown cause. So the zero of these shifts is unsure by about that much, and those from the blank were mostly more negative than the measured ones.", "threshold_shift_of_all_cells_V": {"mean": -0.314, "standard_error": 0.079, "cells": 126, "mean_from_the_stack_with_no_layer": -0.048}, "r2SCAN": {"vacuum_step_hafnia_less_silica_eV": -0.747, "slab_gap_eV": 4.166, "highest_filled_state_shares": {"Si": 0.0, "O": 0.95, "Hf": 0.04, "Tb": 0.0, "P": 0.0}, "lowest_empty_state_shares": {"Si": 0.03, "O": 0.54, "Hf": 0.19, "Tb": 0.24, "P": 0.0}, "threshold_shift_V": -1.166, "largest_force_left_eV_per_angstrom": 0.09, "dopants": {"P": {"effective_coordination_number": 3.97, "oxygen_bond_angstrom": 1.541, "share_of_its_oxygens_on_Si": 0.12, "share_of_its_oxygens_on_Hf": 0.38}, "Tb": {"effective_coordination_number": 5.02, "oxygen_bond_angstrom": 2.273, "share_of_its_oxygens_on_Si": 0.19, "share_of_its_oxygens_on_Hf": 0.65}}, "Si_O_Si_bridges": 44, "oxygens_on_one_Si": 8, "O_O_bonds": 0}, "structure_from_the_learned_potentials": {"cell_angstrom": [10.5, 10.5, 30.0], "elements": "Si Si O O O O Si Si O Si Si Si O O Si O O O O O Si Si Si O Si Si O O Si Si O Si O O O O O Si Si O O O O O O O O O O O Si O Si O O O Si O O O Si O O O O O O O O Si Si O O O O O O O O Hf Hf O Hf Hf O O Hf O O Hf Hf O O O Hf O O O O O O O Hf O O Hf Hf Hf Hf O O Hf Hf O O O Hf Hf O O O O O O Hf O O Hf Hf O O O O Hf O O Hf O O O Hf O Hf O O O O O O Tb Tb Tb P O Tb Tb P O O O O O O O O Tb", "tags": "0101000101110111110101010110000011101111000110111011010110100001100110101222221122222221122112121212111111122221122122211121221212122111112211111111111111111111111111", "positions_angstrom": [[0.085, 1.847, 6.493], [1.277, 8.401, 9.591], [5.733, 1.923, 9.155], [1.666, 2.69, 10.88], [9.48, 2.924, 5.862], [9.494, 8.159, 6.433], [8.336, 3.964, 6.488], [1.077, 10.204, 12.008], [6.788, 7.422, 6.203], [3.186, 2.898, 11.278], [6.889, 0.967, 9.905], [3.976, 0.235, 12.448], [6.843, 3.628, 5.914], [4.242, 6.903, 12.104], [5.094, 8.0, 11.312], [3.297, 3.855, 12.541], [6.609, 7.545, 10.936], [0.121, 1.055, 11.966], [8.656, 5.58, 6.384], [7.36, 8.725, 15.856], [0.212, 9.227, 6.784], [0.222, 2.655, 11.556], [4.4, 2.756, 8.76], [6.761, 2.662, 13.91], [8.275, 7.118, 6.865], [7.638, 8.275, 9.86], [1.672, 9.666, 10.573], [4.267, 8.167, 5.422], [3.259, 9.254, 6.172], [3.869, 7.798, 8.54], [1.657, 8.867, 6.06], [5.261, 3.991, 6.175], [8.222, 4.724, 13.387], [8.876, 8.388, 10.894], [0.202, 8.968, 12.598], [4.216, 2.88, 5.55], [4.842, 9.442, 12.04], [6.526, 1.231, 13.164], [10.087, 7.718, 11.748], [3.837, 3.589, 9.994], [1.594, 2.156, 5.944], [10.28, 0.24, 6.297], [2.362, 7.375, 8.968], [4.59, 8.263, 9.837], [2.446, 10.481, 12.882], [8.092, 7.309, 8.485], [8.322, 1.5, 9.416], [3.923, 1.449, 11.386], [5.699, 5.123, 13.743], [3.715, 9.208, 7.742], [6.961, 4.27, 14.253], [7.016, 9.812, 9.591], [5.203, 6.975, 6.101], [9.979, 6.414, 12.698], [8.313, 3.641, 8.069], [7.41, 0.019, 13.761], [7.766, 10.211, 15.338], [0.012, 2.103, 8.094], [0.561, 7.301, 10.536], [4.516, 6.73, 7.54], [3.172, 1.799, 6.221], [5.078, 5.465, 5.475], [3.427, 1.845, 7.832], [0.064, 3.689, 12.784], [9.774, 3.295, 10.398], [3.462, 0.288, 5.664], [4.916, 3.97, 7.787], [8.057, 7.351, 18.634], [6.693, 1.222, 11.549], [9.313, 2.744, 8.963], [9.812, 4.981, 13.492], [0.502, 9.185, 8.402], [8.205, 2.541, 20.93], [4.349, 4.241, 22.766], [1.872, 2.486, 24.523], [4.681, 5.991, 24.577], [9.931, 2.484, 24.578], [1.872, 5.988, 24.524], [5.664, 9.387, 20.605], [3.872, 5.494, 13.411], [3.238, 9.488, 23.05], [7.121, 9.49, 24.522], [5.826, 7.737, 24.152], [0.574, 4.233, 24.153], [4.348, 0.739, 22.766], [1.821, 7.739, 22.565], [0.574, 7.735, 24.152], [2.991, 5.97, 20.878], [8.053, 0.986, 18.887], [0.577, 0.734, 24.153], [8.489, 9.487, 23.05], [0.503, 9.46, 20.59], [5.682, 5.996, 20.674], [9.601, 0.736, 22.765], [4.226, 2.452, 19.112], [7.071, 7.734, 22.565], [2.938, 0.77, 18.967], [1.872, 9.486, 24.523], [1.892, 5.854, 16.864], [7.123, 5.99, 24.525], [0.444, 5.955, 20.757], [2.982, 9.459, 20.873], [6.813, 4.218, 20.486], [5.563, 4.261, 18.824], [9.241, 2.76, 17.163], [9.544, 5.936, 19.31], [1.633, 4.224, 20.459], [3.237, 5.99, 23.051], [5.824, 0.737, 24.153], [4.68, 9.487, 24.577], [7.119, 2.486, 24.522], [4.168, 9.487, 19.164], [1.548, 7.734, 20.458], [9.932, 5.985, 24.575], [1.821, 4.238, 22.567], [3.201, 4.392, 15.264], [8.488, 2.484, 23.051], [8.488, 5.985, 23.05], [4.678, 2.491, 24.578], [8.155, 9.415, 20.804], [2.978, 2.505, 20.9], [0.171, 0.943, 19.002], [9.599, 4.233, 22.766], [5.693, 2.44, 20.558], [3.238, 2.49, 23.05], [7.071, 0.737, 22.566], [0.452, 2.613, 20.756], [5.823, 4.239, 24.154], [9.49, 2.518, 19.262], [7.068, 4.239, 22.567], [8.141, 4.298, 18.946], [1.821, 0.74, 22.566], [9.599, 7.736, 22.763], [6.841, 7.714, 20.41], [2.907, 7.685, 18.918], [0.231, 7.536, 18.749], [6.786, 0.67, 20.409], [5.426, 0.597, 18.78], [4.35, 7.739, 22.764], [9.931, 9.485, 24.577], [1.559, 0.786, 20.457], [8.244, 6.028, 20.906], [4.235, 5.897, 19.222], [5.494, 7.651, 18.708], [4.926, 0.854, 13.678], [0.246, 4.296, 18.746], [4.708, 2.454, 17.091], [3.759, 9.387, 17.069], [6.855, 0.805, 16.145], [7.044, 2.883, 17.216], [4.642, 0.622, 16.162], [0.549, 3.627, 16.481], [0.381, 0.004, 15.85], [7.085, 4.629, 15.842], [6.637, 6.997, 16.939], [1.886, 8.197, 16.876], [3.191, 5.679, 16.08], [0.938, 1.42, 15.922], [0.272, 9.713, 17.188], [3.238, 6.807, 14.982], [4.417, 5.948, 16.991], [9.384, 0.051, 15.355], [3.005, 4.191, 18.934], [1.292, 9.556, 15.088], [10.333, 4.985, 14.998], [9.514, 9.57, 19.011]]}, "structure_after_r2SCAN": {"cell_angstrom": [10.5, 10.5, 30.0], "elements": "Si Si O O O O Si Si O Si Si Si O O Si O O O O O Si Si Si O Si Si O O Si Si O Si O O O O O Si Si O O O O O O O O O O O Si O Si O O O Si O O O Si O O O O O O O O Si Si O O O O O O O O Hf Hf O Hf Hf O O Hf O O Hf Hf O O O Hf O O O O O O O Hf O O Hf Hf Hf Hf O O Hf Hf O O O Hf Hf O O O O O O Hf O O Hf Hf O O O O Hf O O Hf O O O Hf O Hf O O O O O O Tb Tb Tb P O Tb Tb P O O O O O O O O Tb", "tags": "0101000101110111110101010110000011101111000110111011010110100001100110101222221122222221122112121212111111122221122122211121221212122111112211111111111111111111111111", "positions_angstrom": [[0.085, 1.847, 6.493], [1.272, 8.394, 9.588], [5.733, 1.923, 9.155], [1.731, 2.609, 10.869], [9.48, 2.924, 5.862], [9.494, 8.159, 6.433], [8.336, 3.964, 6.488], [1.097, 10.184, 12.003], [6.788, 7.422, 6.203], [3.25, 2.794, 11.287], [6.892, 0.955, 9.891], [4.012, 0.16, 12.462], [6.843, 3.628, 5.914], [4.24, 6.769, 12.046], [5.076, 7.916, 11.304], [3.404, 3.693, 12.587], [6.584, 7.483, 10.89], [0.138, 1.032, 11.959], [8.656, 5.58, 6.384], [7.486, 8.688, 15.824], [0.212, 9.227, 6.784], [0.282, 2.622, 11.532], [4.4, 2.756, 8.76], [6.817, 2.607, 13.883], [8.275, 7.118, 6.865], [7.633, 8.25, 9.87], [1.686, 9.646, 10.568], [4.267, 8.167, 5.422], [3.259, 9.254, 6.172], [3.869, 7.798, 8.54], [1.657, 8.867, 6.06], [5.261, 3.991, 6.175], [8.347, 4.625, 13.377], [8.844, 8.338, 10.94], [0.221, 8.948, 12.583], [4.216, 2.88, 5.55], [4.83, 9.318, 12.105], [6.579, 1.17, 13.15], [10.091, 7.691, 11.757], [3.873, 3.558, 10.025], [1.594, 2.156, 5.944], [10.28, 0.24, 6.297], [2.362, 7.375, 8.968], [4.562, 8.271, 9.849], [2.464, 10.471, 12.871], [8.092, 7.309, 8.485], [8.322, 1.499, 9.403], [3.982, 1.341, 11.357], [5.827, 5.092, 13.684], [3.715, 9.208, 7.742], [7.06, 4.205, 14.219], [7.031, 9.793, 9.589], [5.203, 6.975, 6.101], [10.038, 6.392, 12.722], [8.313, 3.641, 8.069], [7.5, -0.025, 13.726], [7.937, 10.155, 15.284], [0.012, 2.103, 8.094], [0.53, 7.294, 10.509], [4.516, 6.73, 7.54], [3.172, 1.799, 6.221], [5.078, 5.465, 5.475], [3.427, 1.845, 7.832], [0.186, 3.677, 12.746], [9.82, 3.272, 10.39], [3.462, 0.288, 5.664], [4.916, 3.97, 7.787], [8.237, 7.196, 18.609], [6.717, 1.181, 11.534], [9.313, 2.744, 8.963], [9.926, 4.937, 13.489], [0.502, 9.185, 8.402], [8.382, 2.387, 20.907], [4.517, 4.073, 22.748], [2.041, 2.317, 24.506], [4.85, 5.822, 24.559], [10.1, 2.315, 24.56], [2.041, 5.82, 24.506], [5.831, 9.226, 20.595], [3.979, 5.366, 13.39], [3.407, 9.319, 23.032], [7.29, 9.321, 24.504], [5.995, 7.568, 24.134], [0.743, 4.065, 24.135], [4.517, 0.57, 22.749], [1.989, 7.57, 22.547], [0.742, 7.566, 24.134], [3.159, 5.802, 20.857], [8.242, 0.813, 18.881], [0.746, 0.566, 24.135], [8.658, 9.318, 23.032], [0.673, 9.292, 20.562], [5.852, 5.835, 20.655], [9.77, 0.567, 22.748], [4.396, 2.288, 19.102], [7.24, 7.566, 22.547], [3.12, 0.597, 18.959], [2.041, 9.318, 24.506], [2.072, 5.67, 16.86], [7.291, 5.821, 24.507], [0.607, 5.789, 20.747], [3.15, 9.286, 20.857], [6.996, 4.059, 20.472], [5.748, 4.1, 18.803], [9.41, 2.637, 17.138], [9.728, 5.772, 19.298], [1.803, 4.054, 20.442], [3.406, 5.822, 23.033], [5.992, 0.568, 24.135], [4.849, 9.319, 24.559], [7.287, 2.318, 24.504], [4.34, 9.312, 19.157], [1.72, 7.566, 20.443], [10.1, 5.816, 24.557], [1.99, 4.069, 22.549], [3.402, 4.253, 15.247], [8.656, 2.316, 23.034], [8.657, 5.817, 23.032], [4.847, 2.322, 24.561], [8.322, 9.245, 20.791], [3.146, 2.342, 20.88], [0.367, 0.78, 18.964], [9.767, 4.064, 22.749], [5.874, 2.268, 20.522], [3.407, 2.321, 23.032], [7.239, 0.568, 22.548], [0.618, 2.446, 20.738], [5.992, 4.07, 24.136], [9.668, 2.34, 19.24], [7.237, 4.07, 22.55], [8.32, 4.139, 18.927], [1.99, 0.571, 22.548], [9.768, 7.568, 22.745], [7.017, 7.555, 20.398], [3.087, 7.513, 18.911], [0.419, 7.367, 18.722], [6.96, 0.498, 20.384], [5.609, 0.41, 18.72], [4.518, 7.571, 22.746], [10.1, 9.316, 24.559], [1.732, 0.619, 20.44], [8.417, 5.863, 20.884], [4.409, 5.737, 19.209], [5.67, 7.503, 18.701], [4.996, 0.776, 13.669], [0.427, 4.134, 18.733], [4.835, 2.311, 17.089], [3.922, 9.204, 17.069], [7.092, 0.771, 16.122], [7.198, 2.838, 17.206], [4.88, 0.443, 16.211], [0.726, 3.474, 16.448], [0.542, -0.156, 15.785], [7.193, 4.563, 15.805], [6.815, 6.918, 16.909], [2.046, 8.031, 16.856], [3.369, 5.53, 16.072], [1.087, 1.261, 15.88], [0.379, 9.549, 17.112], [3.384, 6.672, 14.983], [4.589, 5.815, 16.976], [9.566, -0.092, 15.222], [3.187, 4.026, 18.923], [1.47, 9.393, 15.049], [10.48, 4.899, 14.985], [9.682, 9.398, 18.981]]}, "notes_on_the_results": {"known_limit": "Where our DFT code holds a lanthanide's 4f shell in the core, it uses pslibrary's PAW files with an added f projector. That projector was set by agreement with VASP, so a repeat in VASP isn't wholly independent. "}, "run_times": ["melt and quench of 2 cells with the learned potential PET-MAD, 64 runs (166 atoms): 2,420 to 5,360 s each on 4 vCPUs (AMD EPYC, Intel Xeon).", "r²SCAN relaxation in our DFT code, 128 runs (166 atoms): 146 to 1,028 s each on 16 vCPUs (AMD EPYC, Intel Xeon).", "HSE06 single point in our DFT code, 4 runs (166 atoms): 544 to 955 s each on 16 vCPUs (AMD EPYC, Intel Xeon)."]}